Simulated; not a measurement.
{"formula": "W2MoCoB3", "space_group": "Cmcm", "property": "surface energy and work function", "of": {"face": "(1 0 0)", "termination": "W2MoCoB3, with W2MoCoB3 at 1.58 Å beneath it as cut"}, "method": {"name": "r²SCAN on a slab", "program": "dft", "known_error": "In our r²SCAN tests, work functions were 0.2 eV too low on average and up to 0.7 (37 faces of 16 crystals), and five elements' mean surface energies within 21% of measurement; compounds' are untested."}, "notes": ["The slab has no spin, so any moment that Co would take up at the face is left out.", "The surface stress is rough: in our test on one face of a metal, it went from 0.8 to 1.9 N/m with the mesh and the thickness.", "The slab is bare and stoichiometric. A learned potential (PET-OMat) chose its cut and starting positions, from which r²SCAN relaxed it. A reconstruction may have been missed, and no other thickness was tried.", "The values leave out spin–orbit coupling.", "The remaining notes are on the crystal's structure and ground state.", "r²SCAN puts the magnetic metals Cr, Fe and Co too low in energy beside many of their compounds, so one that has been made can seem unstable, most of all where that element is among its competing phases."], "structure": {"cell": {"a": 3.162, "b": 8.409, "c": 10.732}, "sites": [["W", "8f", 0, 0.2884, 0.1062], ["Mo", "4c", 0, 0.001, 0.25], ["Co", "4a", 0, 0, 0], ["B", "4c", 0, 0.7079, 0.25], ["B", "8f", 0, 0.4148, 0.6022]], "relaxed_in": "r²SCAN", "starting_structure": "a calculated one, made by putting other elements into a structure from the Materials Project or the Crystallography Open Database and relaxing it with the learned potential PET-OMat", "slab": {"atoms": 98, "thickness_A": 11.1, "surface_cell": {"a": 8.41, "b": 10.73, "gamma": 90.0}}}, "values": {"surface_energy_J_per_m2": 4.22, "work_function_eV": 4.54, "tensile_surface_stress_averaged_over_directions_N_per_m": 3.1, "outer_atoms_move_out_from_slab_middle_A": {"W": -0.12, "Mo": -0.12, "Co": -0.04, "B": -0.08}}, "ground_state": {"method": "r²SCAN", "program": "dft", "energy_above_hull_meV_per_atom": 3, "magnetic_order": "none"}, "notes_on_the_results": {"notes": ["The cut breaks 17.7 W–B (2.31 to 2.33 Å), 13.3 Mo–B (2.35 Å), 13.3 W–W (2.85 to 3.16 Å), 8.9 Co–B (2.05 Å), 8.9 W–Co (2.64 Å), 8.9 W–Mo (2.84 Å) and 4.4 Mo–Mo (3.16 Å) bonds per nm², for the two new faces together."]}, "run_times": {"this_property": ["The learned potential PET-OMat, first guess at the structure, which DFT may not use (14 atoms): 10 s on 4 vCPUs (AMD EPYC).", "The learned potential PET-OMat, screening and relaxations of candidate slabs, 4 runs: from 33 s (at most 112 atoms, 1 face) to 4.9 min (at most 112 atoms, 13 faces) on 16 vCPUs (AMD EPYC), summing to 7.6 min.", "r²SCAN relaxation in a fixed cell, 4 runs (cell with vacuum): from 14 s (14 atoms, 144 k-points, 5 steps) to 75 s (28 atoms, 54 k-points, 5 steps) on 16 vCPUs, summing to 3.5 min.", "r²SCAN single point, 8 runs: from 17 s (14 atoms, 2,268 k-points) to 2.5 min (14 atoms, 1,722 k-points) on 16 vCPUs, summing to 9.1 min.", "Together these used 5.4 vCPU-hours.", "These runs were for 4 cuts of its faces together."]}}